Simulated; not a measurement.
{"formula": "BaIrO3", "space_group": "P6_3mc", "property": "electric field gradients and quadrupole couplings", "method": {"name": "r²SCAN", "program": "dft", "known_error": "These runs use's own PAW data, which differ from the ground state's."}, "notes": ["The gradients are for atoms at rest. Vzz is the tensor's principal value of largest size. A coupling is the size of eQVzz/h, for the isotope's tabulated quadrupole moment Q (Stone, IAEA, INDC(NDS)-0833, 2021).", "Spin–orbit coupling is left out, which can move the gradients at and beside Ir. In our tests it moved some heavy elements' by next to nothing, and Bi's in Bi₂Se₃ by over half."], "caution": "Some of these results are doubtful; see the notes after them.", "structure": {"cell": {"a": 5.777, "c": 5.099}, "sites": [["Ba", "2b", "1/3", "2/3", 0], ["Ir", "2a", 0, 0, 0.1905], ["O", "6c", 0.1573, 0.8427, 0.4395]], "relaxed_in": "r²SCAN", "starting_structure": "a calculated one from the Alexandria database"}, "values": {"sites": {"Ba": {"Vzz_1e21_V_per_m2": 8.72, "asymmetry": 0.0, "isotope": "137Ba", "quadrupole_coupling_size_MHz": 49.7, "highest_NQR_line_MHz": 24.9}, "Ir": {"Vzz_1e21_V_per_m2": 26.2, "asymmetry": 0.0, "Vzz_axis": "along c", "isotope": "191Ir", "quadrupole_coupling_size_MHz": 517, "highest_NQR_line_MHz": 258}, "O": {"Vzz_1e21_V_per_m2": -10.3, "asymmetry": 0.08, "isotope": "17O", "quadrupole_coupling_size_MHz": 6.39, "highest_NQR_line_MHz": 1.91}}}, "ground_state": {"method": "r²SCAN", "program": "dft", "energy_above_hull_meV_per_atom": 10, "magnetic_order": "none"}, "notes_on_the_results": {"notes": ["By Löwdin's projections in the DFT code, Ir's d orbitals hold 7.11 electrons, and dxy + dx²−y² − (dxz + dyz)/2 − dz² is +0.45, with z along the axis of Vzz. These counts move charge from anions to cations, so they compare only between sites with like neighbours, and to about 0.03 electron. A positive imbalance makes Vzz more positive, but uneven p orbitals, which aren't counted, often outweigh it.", "The gradient at Ir is less sure than the known error says.", "At Ba and O, a coarser mesh of k-points may change the gradient by up to a quarter, or by 0.04 × 10²¹ V/m² where it is small.", "The remaining notes are on the crystal's structure and ground state.", "The crystal lies 10 meV per atom above another structure of this formula, one from our own calculations in space group Pnma."]}, "run_times": {"this_property": ["r²SCAN single point with electric field gradients (10 atoms, 3,136 k-points): 73 s on 4 vCPUs (Intel Xeon).", "r²SCAN single point with electric field gradients on a coarser k-mesh as a check (10 atoms, 1,573 k-points): 35 s on 4 vCPUs (Intel Xeon).", "r²SCAN single point (10 atoms, 810 k-points): 28 s on 4 vCPUs (AMD EPYC).", "Together these used 9.1 vCPU-minutes."]}}